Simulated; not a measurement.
{"formula": "CuIn2Se2S2", "space_group": "C2", "property": "relaxed structure and formation energy", "method": {"name": "r²SCAN+rVV10", "program": "dft"}, "notes": ["A learned potential took the relaxation's first steps, and DFT finished it. No distortion of lower symmetry was looked for, except any that an order of spins or orbitals brings, so the crystal may be unstable against one.", "The hull is built from a list of measured and predicted phases of these elements, in the same method. Most of those were relaxed by a learned potential and then loosely by DFT, which in a few left the potential's cell as it was.", "In our tests the cohesive energies of 22 transition metals missed by 0.4 eV per atom on average, and a compound carries its elements' errors in proportion.", "The states at the Fermi level are averaged over about 0.1 eV.", "A label such as In1 counts that element's sites, in the structure's order.", "The formation energy is relative to fcc Cu, fcc In, trigonal Se and orthorhombic S₈.", "Our list of phases has no other structure of this formula, so none was compared."], "caution": "Some of these results are doubtful; see the notes after them.", "structure": {"cell": {"a": 7.711, "b": 11.378, "c": 5.432, "beta": 134.5}, "sites": [["Cu", "2a", 0, 0, 0], ["In", "2a", 0, 0.5044, 0], ["In", "2b", 0, 0.7638, 0.5], ["Se", "4c", 0.201, 0.1389, 0.4629], ["S", "4c", 0.2452, 0.3812, 0.9608]], "relaxed_in": "r²SCAN+rVV10", "before_relaxation": {"source": "a calculated one from the Open Quantum Materials Database", "space_group": "C2", "cell": {"a": 7.798, "b": 11.531, "c": 5.55, "beta": 134.31}, "sites": [["Cu", "2a", 0, 0, 0], ["In", "2a", 0, 0.5047, 0], ["In", "2b", 0, 0.7634, 0.5], ["Se", "4c", 0.2015, 0.1369, 0.4624], ["S", "4c", 0.2496, 0.3818, 0.9696]]}}, "values": {"formation_energy_eV_per_atom": -0.516, "energy_above_hull_meV_per_atom": 88, "cohesive_energy_eV_per_atom": 3.51, "band_gap_eV": 0.0, "states_at_fermi_level_per_eV_per_atom": 0.68, "unenhanced_sommerfeld_coefficient_mJ_per_K2_per_mol_of_atoms": 1.61, "density_g_per_cm3": 5.03, "volume_Å3_per_atom": 24.28, "magnetic_order": "ferromagnetic", "kind_of_order_is_decided_in_this_method": false, "net_moment_μB_per_formula_unit": 0.56, "dimensions_of_bonding": 3, "is_polar": true, "nearest_neighbours_Å": {"Cu–S": 2.27, "Cu–Se": 2.4, "In–S": 2.48}, "neighbours": {"Cu": "2 S at 2.27 Å and 2 Se at 2.40 Å [CuS₂Se₂ tetrahedron, angles 98 to 114°]", "In1": "2 S at 2.48 Å and 2 Se at 2.60 Å [InS₂Se₂ tetrahedron]", "In2": "2 S at 2.48 Å and 2 Se at 2.59 Å [InS₂Se₂ tetrahedron, angles 106 to 115°]", "Se": "1 Cu at 2.40 Å and 2 In at 2.59 and 2.60 Å", "S": "1 Cu at 2.27 Å and 2 In at 2.48 Å"}, "shortest_distances_of_other_pairs_Å": {"Cu–In": 3.82, "In–In": 3.88}, "lowest_mixture_of_other_formulas": [{"formula": "CuInS2", "space_group": "I-42d", "share_of_atoms": 0.429, "formation_energy_eV_per_atom": -0.633, "structure_is_from": "the Materials Project"}, {"formula": "CuIn5Se8", "space_group": "C2", "share_of_atoms": 0.375, "formation_energy_eV_per_atom": -0.638, "structure_is_by_analogy": true}, {"formula": "CuIn5S8", "space_group": "F-43m", "share_of_atoms": 0.125, "formation_energy_eV_per_atom": -0.748, "structure_is_from": "the Materials Project"}, {"formula": "Se", "share_of_atoms": 0.071}], "energy_above_that_mixture_meV_per_atom": 88}, "notes_on_the_results": {"notes": ["Through its 2 Se and 2 S, Cu shares corners with 8 In. Through its 2 Se and 2 S, each In shares corners with 4 Cu and 4 In (In–S/Se–In 101 to 103°).", "The magnetic order is undecided, since the lowest states are too close to rank with confidence. DFT often gives a metal weak moments that the real one lacks, so this one's may not be real."], "on_the_method": {"known_error": "On compounds with a large volume per atom in our tests, it missed measured formation enthalpies by 0.06 eV per atom and volumes by 1.7% on average. Its competing phases and elements may have used any of our builds. Put on one zero, their energies agreed within 0.13 meV per atom in nine of ten, but about one magnetic run in fifty ended in another state."}}, "run_times": {"relaxation_and_ground_state": ["The learned potential PET-MAD, first guess at the structure, which DFT may not use (7 atoms): 17 s on 4 vCPUs (AMD EPYC).", "r²SCAN+rVV10 single point, 2 runs (7 atoms): 14 s (48 k-points, spin-polarised) and 15 s (180 k-points, light settings) on 4 vCPUs (AMD EPYC).", "r²SCAN+rVV10 single point, 15 runs (spin-polarised): from 10 s (7 atoms, 180 k-points, light settings) to 56 s (28 atoms, 80 k-points, light settings) on 16 vCPUs (AMD EPYC), summing to 5.7 min.", "r²SCAN+rVV10 relaxation (7 atoms, 224 k-points, spin-polarised, 10 steps): 60 s on 16 vCPUs (AMD EPYC).", "r²SCAN+rVV10 single point with band energies (7 atoms, 600 k-points, bands at 330 k-points, spin-polarised): 44 s on 16 vCPUs (AMD EPYC).", "Together these used 2.0 vCPU-hours."]}}